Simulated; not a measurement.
{"formula": "Ti6AlSi", "space_group": "P-6m2", "property": "surface energy and work function", "of": {"face": "(1 0 -1 1)", "terminations": ["2 Ti, with 2 Ti at 0.53 Å and TiSi at 1.65 Å beneath it as cut", "TiAl, with TiSi at 0.59 Å beneath it as cut"]}, "method": {"name": "r²SCAN on a slab", "program": "dft", "known_error": "In our r²SCAN tests, work functions were 0.2 eV too low on average and up to 0.7 (37 faces of 16 crystals), and five elements' mean surface energies within 21% of measurement; compounds' are untested."}, "notes": ["The surface stress is rough: in our test on one face of a metal, it went from 0.8 to 1.9 N/m with the mesh and the thickness.", "The slab's two sides differ, so its energy and stress are their means, and any pair of numbers is in the order of the terminations.", "The slab is bare and stoichiometric. A learned potential (PET-OMat) chose its cut and starting positions, from which r²SCAN relaxed it, with its middle held. A reconstruction may have been missed, and no other thickness was tried."], "values": {"mean_surface_energy_J_per_m2": 2.25, "work_function_eV": [3.78, 3.93], "mean_tensile_surface_stress_averaged_over_directions_N_per_m": 2.6, "outer_atoms_move_out_from_slab_middle_A": [{"Ti": -0.14}, {"Al": -0.01, "Ti": -0.06}]}, "structure": {"cell": {"a": 5.685, "c": 4.571}, "sites": [["Ti", "3j", 0.494, 0.506, 0], ["Ti", "3k", 0.8366, 0.1634, 0.5], ["Al", "1a", 0, 0, 0], ["Si", "1d", "1/3", "2/3", 0.5]], "relaxed_in": "r²SCAN", "starting_structure": "a calculated one from the Alexandria database", "slab": {"atoms": 32, "thickness_A": 13.4, "surface_cell": {"a": 5.68, "b": 7.29, "gamma": 67.1}}}, "ground_state": {"method": "r²SCAN", "program": "dft", "energy_above_hull_meV_per_atom": 34, "magnetic_order": "none"}, "notes_on_the_results": {"notes": ["The cut breaks 26.2 Ti–Ti (2.74 to 2.90 Å), 13.1 Ti–Al (2.80 to 2.84 Å) and 13.1 Ti–Si (2.78 to 2.84 Å) bonds per nm², for the two new faces together.", "Another cut of this face gives 2.27 J/m², as the mean of its two sides."]}, "run_times": {"this_property": ["The learned potential PET-OMat, first guess at the structure, which DFT may not use (8 atoms): 8 s on 4 vCPUs (AMD EPYC).", "The learned potential PET-OMat, screening and relaxations of candidate slabs, 3 runs (at most 112 atoms): from 46 s (1 face) to 3.3 min (12 faces) on 16 vCPUs (AMD EPYC), summing to 4.9 min.", "r²SCAN relaxation in a fixed cell, 5 runs (cell with vacuum): from 23 s to 66 s (both of those: 24 atoms, 56 k-points, 5 steps) on 16 vCPUs, summing to 4.2 min.", "r²SCAN single point, 5 runs (cell with vacuum): from 25 s (24 atoms, 100 k-points) to 74 s (32 atoms, 100 k-points) on 16 vCPUs, summing to 3.6 min.", "r²SCAN single point, 3 runs (8 atoms): from 32 s (1,500 k-points) to 2.0 min (1,680 k-points) on 4 vCPUs (Intel Xeon), summing to 3.9 min.", "Together these used 3.7 vCPU-hours.", "These runs were for 5 cuts of its faces together."]}}